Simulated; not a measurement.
{"material": "amorphous Zr₆₀Bi₄₀ oxide", "nominal_atomic_percent": {"Bi": 14.29, "O": 64.29, "Zr": 21.43}, "how_its_cells_were_made": "The learned potential PET-MAD-S 1.6 cooled 6 melts of about 98 atoms (starting temperature 4000 to 4300 K) at 87 to 95 K/ps, with its pressure corrected to DFT's, to 45% of their starting temperature, and then to 300 K in a few ps. VASP, in r²SCAN+rVV10 without spin, then relaxed each glass's atoms and volume at 0 K. Springs kept the hot anions from pairing. So fast a quench leaves more disorder than a real glass has, and the composition may really crystallise or unmix.", "cells": 6, "density": {"method": "The volume that VASP's r²SCAN+rVV10 gave after the learned potential's quench.", "known_error": "It was 4% from the measured density (root mean square) in 45 oxide glasses and dense films.", "g_per_cm3": 6.85}, "thermal_conductivity": {"method": "Calculated by the harmonic theory of Allen and Feldman, in r²SCAN+rVV10 without spin, by our plane-wave PAW DFT code. That relaxed each cell's atoms again at its volume, to 0.003 eV/Å, and found its force constants by perturbation theory, at 500 eV and Γ. They were interpolated to 4×4×4 wavevectors, with the long-ranged forces of the Born charges. A mode's diffusivity sums its couplings to the others by the heat flux, and we gave that sum's delta function a Gaussian's standard deviation of 1 meV, which is four spacings of the lower half of the modes. The modes have Bose–Einstein statistics, and the structure is frozen at every temperature. Anharmonicity, the long free paths of sound waves, any electrons' heat and a film's interfaces are left out.", "known_error": "It usually reads low, and it failed its check on films. For about 55 bulk oxide glasses at room temperature, it gave a median 0.8 of the measured value, and 0.65 to 1.1 for eight in ten. About a quarter of those were measured as diffusivities, which we multiplied by our own heat capacities. For 19 oxide and nitride films the median was 0.8 too, but that range was 0.5 to 1.6, and it predicted the changes between one laboratory's films no better than assuming none. In–Zn and In–Ga–Zn oxides read 0.45 to 0.75, and no oxide of Hf or Zr could be checked. Other temperatures are nearly unchecked, and the cold values can be much lower still, as Si₃N₄'s was at 100 K.", "numerical_tests": "In tests on three to fourteen oxide cells each, other k-points, a higher cutoff or HSE06 moved the value at 300 K by under 2%. Twice the atoms moved Al₂O₃'s by 2%, and SiO₂'s by −1 ± 8%. VASP's force constants, with our own sum, agreed within 3% in two cells.", "cautions": ["Some of these results are doubtful; see the notes after them."], "at_300_k_w_per_m_k": 0.717, "its_standard_error_over_the_cells": 0.02, "by_cell_at_300_k_w_per_m_k": {"1": 0.748, "2": 0.748, "3": 0.757, "4": 0.647, "5": 0.68, "6": 0.723}, "thermal_diffusivity_at_300_k_mm2_per_s": 0.315, "by_temperature_w_per_m_k": {"100 K": 0.347, "150 K": 0.491, "200 K": 0.595, "250 K": 0.667, "300 K": 0.717, "400 K": 0.778, "500 K": 0.81, "600 K": 0.829}, "notes_on_the_results": {"cautions": ["In cell 2, the Bragg reflections are near or over our limit for a glass, so there may be some crystalline order.", "In cell 4, some interpolated modes away from Γ are imaginary, and are left out."]}}, "minimum_thermal_conductivity": {"method": "Cahill and Pohl's formula, for comparison, with the speeds of sound from Voigt's averages of VASP's r²SCAN+rVV10 elastic constants. For those a learned potential proposed how the ions follow a strain.", "known_error": "For about 75 oxides and nitrides, the value at 300 K was a median 1.0 times the measured one, and 0.7 to 1.6 for eight in ten. Such cells' Young's moduli average about a fifth under the measured ones, so the speeds are probably a tenth low.", "longitudinal_and_transverse_speeds_km_per_s": [4.17, 2.22], "at_300_k_w_per_m_k": 0.75, "at_high_temperature_w_per_m_k": 0.81}, "thermodynamics": {"method": "Our harmonic sums over the same r²SCAN+rVV10 modes of our DFT code, at constant volume.", "known_error": "They weren't checked against measurements. They leave out anharmonicity, expansion, the glass transition and the configurational entropy.", "heat_capacity_j_per_g_k": {"100 K": 0.149, "150 K": 0.218, "200 K": 0.269, "250 K": 0.306, "300 K": 0.332, "400 K": 0.364, "500 K": 0.381, "600 K": 0.391}, "vibrational_entropy_at_300_k_j_per_k_and_mole_of_atoms": 22.6, "zero_point_energy_mev_per_atom": 60.5}, "vibrations": {"method": "Our sums over the same harmonic r²SCAN+rVV10 modes and Allen–Feldman diffusivities of our DFT code, with the cells pooled. A participation ratio is 1 where all atoms share a mode's energy equally.", "known_error": "They weren't checked against measurements. In four cells of various glasses, VASP's wavenumbers agreed within about 5 cm⁻¹ (root mean square). So small a cell describes the lowest band poorly, and overstates a localised mode's participation ratio.", "columns": ["per cent of the modes", "their mean diffusivity in mm²/s", "per cent of the conductivity at 300 K", "their mean participation ratio at Γ", "per cent of the infrared intensity at Γ, by the Born charges of every cell"], "by_wavenumber_per_cm": {"0 to 50": [3.4, 0.547, 7.4, 0.14, 0.3], "50 to 100": [10.3, 0.326, 13.2, 0.18, 1.4], "100 to 150": [9.1, 0.317, 11.2, 0.32, 2.7], "150 to 200": [9.0, 0.324, 11.0, 0.36, 4.5], "200 to 250": [9.0, 0.313, 10.2, 0.38, 7.7], "250 to 300": [8.3, 0.307, 8.8, 0.39, 13.2], "300 to 350": [7.9, 0.302, 7.9, 0.39, 14.9], "350 to 400": [7.9, 0.316, 7.6, 0.36, 15.4], "400 to 450": [7.8, 0.311, 6.9, 0.35, 12.9], "450 to 500": [7.1, 0.289, 5.4, 0.32, 10.0], "500 to 550": [5.9, 0.267, 3.8, 0.3, 6.4], "550 to 600": [4.4, 0.286, 2.8, 0.28, 4.6], "600 to 650": [3.4, 0.268, 1.8, 0.26, 1.9], "650 to 700": [3.2, 0.244, 1.4, 0.22, 1.6], "700 to 750": [2.5, 0.142, 0.6, 0.14, 1.5], "750 to 800": [0.8, 0.066, 0.1, 0.05, 0.7], "800 to 850": [0.2, 0.042, 0.0, 0.04, 0.1]}}, "dielectric_response": {"method": "Perturbation theory in r²SCAN+rVV10 by our DFT code, on a shifted 2×2×2 mesh, with the ions' part from the harmonic modes at Γ. One soft mode can dominate that part in a cell, so these are medians over every cell.", "known_error": "These weren't themselves checked against measurements. In 356 oxide cells both constants were a median 2% above those of a method in VASP, whose static constant erred by about 25% against measured oxides. That one was 1.6 to 1.8 times too high for five of nine films with much La or Zr, and only 0.4 to 0.6 of the four highest measured constants, those of Nb₂O₅, SrTa₂O₆, LaLuO₃ and a bismuth borate.", "electronic_dielectric_constant": 5.01, "static_dielectric_constant": 27.2, "mean_born_charges_e": {"Bi": 4.12, "O": -2.64, "Zr": 5.18}}, "run_times": ["r²SCAN+rVV10 relaxation, perturbation theory with a field and Allen–Feldman sums in our DFT code, 6 runs (98 atoms): 615 to 745 s each on 16 vCPUs (AMD EPYC)."]}